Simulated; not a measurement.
{"formula": "Na4TeO5", "space_group": "P-1", "property": "relaxed structure and formation energy", "method": {"name": "r²SCAN", "program": "dft", "known_error": "On oxides and halides in our tests, it missed measured formation enthalpies by 0.07 eV per atom and volumes by 1% on average. Its competing phases and elements may have used any of our builds. Put on one zero, their energies agreed within 0.13 meV per atom in nine of ten, but about one magnetic run in fifty ended in another state."}, "notes": ["A learned potential took the relaxation's first steps, and DFT finished it. No distortion of lower symmetry was looked for, except any that an order of spins or orbitals brings, so the crystal may be unstable against one.", "The values with spin–orbit coupling rest on a further run, with no atom moved. All the others leave it out.", "The hull is built from a list of measured and predicted phases of these elements, in the same method. Most of those were relaxed by a learned potential and then loosely by DFT, which in a few left the potential's cell as it was.", "A label such as Na1 counts that element's sites, in the structure's order.", "The formation energy is relative to bcc Na, trigonal Te and O₂ molecules.", "Our list of phases has no other structure of this formula, so none was compared.", "The gap in r²SCAN is typically 20 to 30% too narrow, by our tests."], "values": {"formation_energy_eV_per_atom": -1.699, "energy_above_hull_meV_per_atom": 0, "cohesive_energy_eV_per_atom": 3.78, "band_gap_eV": 2.9, "gap_is_direct": false, "least_direct_gap_eV": 3.04, "density_g_per_cm3": 4.1, "volume_Å3_per_atom": 12.13, "magnetic_order": "none", "formation_energy_with_spin_orbit_eV_per_atom": -1.692, "band_gap_with_spin_orbit_eV": 2.9, "least_direct_gap_with_spin_orbit_eV": 3.04, "dimensions_of_bonding": 3, "is_polar": false, "nearest_neighbours_Å": {"Te–O": 1.9, "Na–O": 2.28}, "neighbours": {"Na1": "6 O (2 at 2.30, 2 at 2.35 and 2 at 2.36 Å) [NaO₆ octahedron, angles 74 to 106°]", "Na2": "6 O (2 at 2.28, 2 at 2.31 and 2 at 2.79 Å) [NaO₆ octahedron, uneven bonds, angles 73 to 107°]", "Na3 and Na4": "6 O at 2.30 to 2.57 Å [NaO₆ octahedron, uneven bonds, angles 70 to 102°]", "Na5": "6 O at 2.31 to 2.68 Å [NaO₆ octahedron, uneven bonds, angles 70 to 99°]", "Te": "6 O at 1.90 to 2.08 Å [TeO₆ octahedron, angles 77 to 99°]", "O1, O3 and O4": "1 Te at 1.91 to 1.92 Å and 5 Na at 2.28 to 2.60 Å", "O2": "1 Te at 1.90 Å and 5 Na (4 at 2.30 to 2.38 and 1 at 2.79 Å)", "O5": "2 Te at 2.07 and 2.08 Å (103° apart) and 4 Na at 2.30 to 2.68 Å"}, "shortest_distances_of_other_pairs_Å": {"Na–Na": 3.11}, "lowest_mixture_of_other_formulas": [{"formula": "Na6TeO6", "space_group": "R-3", "share_of_atoms": 0.65, "formation_energy_eV_per_atom": -1.651, "structure_is_by_analogy": true}, {"formula": "Na2TeO4", "space_group": "P4_122", "share_of_atoms": 0.35, "formation_energy_eV_per_atom": -1.558, "structure_is_by_analogy": true}], "energy_above_that_mixture_meV_per_atom": -80}, "measured": ["Measured at an unlisted temperature: a = 5.563 Å, b = 5.714 Å, c = 8.450 Å, α = 101.93°, β = 108.59° and γ = 102.22° (Untenecker and Hoppe, Journal of the Less-Common Metals 132, 79, 1987; COD 1530933). The relaxed volume is 2.1% larger. In the measured cell, the relaxed fractional coordinates put every atom within 0.06 Å of its measured place.", "Measured: volume 11.88 Å³/atom (diffraction)."], "structure": {"cell": {"a": 5.673, "b": 5.7, "c": 8.502, "alpha": 101.64, "beta": 108.89, "gamma": 102.53}, "sites": [["Na", "1a", 0, 0, 0], ["Na", "1g", 0, 0.5, 0.5], ["Na", "2i", 0.1878, 0.4825, 0.9009], ["Na", "2i", 0.1969, 0.0031, 0.4009], ["Na", "2i", 0.3833, 0.5038, 0.3035], ["Te", "2i", 0.4011, 0.9944, 0.7967], ["O", "2i", 0.0659, 0.7771, 0.7603], ["O", "2i", 0.2428, 0.2099, 0.6861], ["O", "2i", 0.2579, 0.7862, 0.1541], ["O", "2i", 0.4096, 0.7752, 0.5979], ["O", "2i", 0.4239, 0.1933, 0.0378]], "relaxed_in": "r²SCAN", "before_relaxation": {"source": "a measured one from the Crystallography Open Database", "space_group": "P-1", "cell": {"a": 5.563, "b": 5.714, "c": 8.45, "alpha": 101.93, "beta": 108.59, "gamma": 102.22}, "sites": [["Na", "1a", 0, 0, 0], ["Na", "1g", 0, 0.5, 0.5], ["Na", "2i", 0.1866, 0.4784, 0.9004], ["Na", "2i", 0.1942, 0.0059, 0.4], ["Na", "2i", 0.3778, 0.5055, 0.3038], ["Te", "2i", 0.4023, 0.9931, 0.7975], ["O", "2i", 0.0617, 0.7779, 0.7649], ["O", "2i", 0.2385, 0.206, 0.6839], ["O", "2i", 0.2517, 0.7921, 0.1535], ["O", "2i", 0.4101, 0.7756, 0.5973], ["O", "2i", 0.4162, 0.1885, 0.0382]]}}, "notes_on_the_results": {"notes": ["Through its 6 O, each Na shares edges with 8 to 10 Na and 2 to 4 Te, and corners with 3 to 6 Na (Na–O–Na 158 to 163°) and 0 to 3 Te. Through its 6 O, Te shares edges with 11 Na and 1 Te, and corners with 6 Na.", "The relaxed crystal is itself among the listed phases, one from the Materials Project, and the Materials Project or the COD lists a sample in its space group.", "No moments survive from a start with parallel spins.", "The band gap is indirect, from a point near k = (0.35, −0.57, 0.19) to Γ. The least direct gap lies at Γ. Here k is in the reciprocal axes of the conventional cell."]}, "run_times": {"relaxation_and_ground_state": ["r²SCAN single point, 2 runs (20 atoms): 7 s (48 k-points, spin-polarised) and 17 s (196 k-points) on 16 vCPUs (AMD EPYC).", "r²SCAN single point (20 atoms, 36 k-points): 11 s on 4 vCPUs (AMD EPYC).", "r²SCAN relaxation (20 atoms, 48 k-points, 7 steps): 10 s on 16 vCPUs (AMD EPYC).", "r²SCAN single point with band energies, 3 runs (20 atoms, 48 k-points): from 7 s (bands at 15 k-points) to 15 s (bands at 153 k-points) on 16 vCPUs (AMD EPYC), summing to 30 s.", "r²SCAN+SOC single point with band energies (20 atoms, 36 k-points, bands at 14 k-points): 17 s on 16 vCPUs (AMD EPYC).", "Together these used 22 vCPU-minutes."]}}